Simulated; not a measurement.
{"material": "amorphous SiO₂/largely crystalline HfO₂ with an oxide layer of 75% Y and 25% Eu", "family": "dipole layers between amorphous silica and largely crystalline hafnia", "design": {"dopant": "Y", "codopant": "Eu", "share": 25}, "added_cations_1e14_per_cm2": {"Eu": 1.81, "Y": 5.44}, "method": "Learned potentials made this structure. NEP89 quenched the two films, and PET-MAD relaxed them, and then, with every mass set to 25 u, melted the middle of the stack at 5000 K, held it at 3200 K for 4.5 ps, cooled it to 1400 K in 9 ps and then to 100 K, and relaxed it. r²SCAN in VASP at 420 eV (PAW, Γ point, dipole correction) then relaxed it for up to 12 steps, towards 0.12 eV/Å. Atoms tagged 0 stayed where the potentials put them, and those tagged 2 moved as one body. A threshold shift is the vacuum step of a blank, which is the same stack with a layer of HfO₂, less this stack's. The learned potential is poor for open 4f shells, so it melted Y in place of Eu, and only the DFT relaxation tells the two apart. There Eu is trivalent, with its 4f electrons held in the core, so their levels are left out of the gap. Our DFT code has no PAW file of Eu, Gd or Yb with 4f in the core, so VASP calculated these cells. The undoped ones are our DFT code's.", "check_against_measurements": "This method missed its check: for six elements, differences between mean shifts were 0.32 V off, where 0.25 was allowed and predicting no change gives 0.44. That supports a large change's direction, and not its size. The other quantities are unchecked. No measured shift was compared for Eu. Measured with Y alone, in other stacks: −0.14 V for 0.1 nm of its oxide, and −0.22 V for 0.7 nm (Zheng et al., IEEE Transactions on Electron Devices, 2022).", "limits": "There is no silicon channel, gate metal or fixed charge, and the layer was put at the interface by hand. The potentials have no explicit long-range electrostatics. PET-MAD's energies favour large dipoles more than r²SCAN's do, so it probably exaggerates differences between layers. The slab's free faces can set its gap. The melt's height is fixed by an assumed volume for each oxide, which the added thickness mostly repeats.", "note": "This is one small glass. Its step scatters from glass to glass by 0.6 to 1.2 V, depending on the layer, so only the mean of many is a prediction. A state's shares are of its weight inside VASP's PAW spheres, and another division would give other shares.", "zero_of_the_shifts": "The blank only adds HfO₂ to HfO₂, which should shift nothing, yet its vacuum step lies 0.26 ± 0.05 V from that of the stack with no layer, for an unknown cause. So the zero of these shifts is unsure by about that much, and those from the blank were mostly more negative than the measured ones.", "threshold_shift_of_all_cells_V": {"mean": -0.601, "standard_error": 0.073, "cells": 128, "mean_from_the_stack_with_no_layer": -0.336}, "r2SCAN": {"vacuum_step_hafnia_less_silica_eV": -0.179, "slab_gap_eV": 3.708, "highest_filled_state_shares": {"O": 0.88, "Si": 0.0, "Hf": 0.03, "Y": 0.04, "Eu": 0.04}, "lowest_empty_state_shares": {"O": 0.59, "Si": 0.34, "Hf": 0.0, "Y": 0.06, "Eu": 0.01}, "threshold_shift_V": -1.19, "largest_force_left_eV_per_angstrom": 0.077, "dopants": {"Eu": {"effective_coordination_number": 5.04, "oxygen_bond_angstrom": 2.299, "share_of_its_oxygens_on_Si": 0.56, "share_of_its_oxygens_on_Hf": 0.44}, "Y": {"effective_coordination_number": 5.09, "oxygen_bond_angstrom": 2.277, "share_of_its_oxygens_on_Si": 0.64, "share_of_its_oxygens_on_Hf": 0.27}}, "Si_O_Si_bridges": 40, "oxygens_on_one_Si": 15, "O_O_bonds": 0}, "structure_from_the_learned_potentials": {"cell_angstrom": [10.5, 10.5, 29.0], "elements": "O O Si O O O O Si Si O O Si O O O Si O O Si Si Si O O Si O O O Si O O Si Si O O O O O Si Si O O O Si Si O O Si O O Si O O O O O O O O O Si O Si Si O O O O Si Si O O Si Hf O O O Hf Hf O O O Hf O Hf O Hf Hf O O Hf Hf O O O O Hf O O O O Hf Hf O Hf Hf O O O O O O O O O Hf Hf Hf Hf O O O O O Hf O O Hf O O O O Hf O O O Hf Hf O O O Hf O O O O O O Y Y Y O Y Eu O O O Y O Y O O O Eu O", "tags": "10001011101011000110110111110011001110110101000100010101111001010000100011221212111121222222212221121212211211221112122212211111111212221122122111111111111111111111", "positions_angstrom": [[9.473, 1.84, 11.048], [0.514, 7.755, 8.022], [7.578, 5.099, 6.061], [5.448, 2.96, 7.415], [10.487, 9.898, 10.9], [6.96, 9.418, 5.843], [7.472, 5.794, 14.169], [8.708, 5.516, 15.221], [2.662, 0.528, 9.498], [1.35, 4.02, 5.476], [2.171, 2.146, 12.643], [0.034, 3.964, 6.461], [1.259, 1.337, 9.67], [9.015, 3.858, 14.947], [3.249, 5.728, 5.706], [6.077, 6.374, 8.314], [7.47, 6.648, 5.487], [10.013, 6.088, 9.873], [10.283, 0.798, 10.082], [3.808, 7.034, 6.471], [5.482, 3.416, 10.986], [5.625, 7.271, 17.828], [5.039, 7.69, 5.642], [1.351, 0.803, 15.886], [1.428, 5.715, 11.674], [7.372, 0.34, 10.758], [6.918, 2.843, 10.496], [5.532, 6.309, 11.402], [6.71, 7.757, 7.747], [0.316, 5.029, 7.652], [6.368, 10.269, 9.658], [3.479, 1.334, 12.338], [4.504, 6.445, 7.845], [2.979, 3.756, 7.548], [0.272, 1.397, 14.793], [3.182, 0.268, 11.043], [9.604, 4.725, 12.212], [4.164, 3.02, 8.372], [10.265, 5.946, 11.49], [10.075, 7.498, 12.01], [4.05, 3.232, 5.224], [2.101, 6.05, 9.171], [5.555, 2.891, 5.808], [0.675, 8.686, 11.768], [9.461, 0.794, 8.655], [3.743, 1.508, 8.78], [9.966, 0.881, 7.125], [5.251, 9.319, 10.106], [0.534, 10.145, 6.812], [2.902, 4.169, 5.956], [2.411, 9.718, 8.552], [6.224, 6.323, 9.926], [6.595, 4.036, 5.296], [5.729, 4.739, 11.924], [0.008, 2.388, 6.848], [7.618, 2.082, 12.918], [5.799, 7.393, 12.534], [3.913, 6.54, 11.136], [1.936, 8.107, 10.799], [0.559, 6.25, 8.663], [9.084, 4.483, 5.895], [7.853, 1.812, 11.381], [1.488, 8.949, 7.466], [4.56, 3.826, 9.722], [8.576, 0.774, 6.315], [6.12, 1.372, 5.633], [6.996, 5.216, 7.596], [7.029, 0.372, 6.569], [2.392, 6.533, 10.667], [2.605, 8.134, 6.58], [6.599, 0.377, 8.194], [6.583, 7.89, 6.123], [1.715, 2.296, 18.54], [2.928, 9.174, 20.129], [6.443, 5.675, 23.768], [1.524, 0.427, 21.962], [4.397, 3.967, 19.666], [2.635, 9.174, 22.244], [5.913, 3.966, 18.163], [9.301, 3.925, 21.764], [6.684, 2.033, 15.88], [1.645, 5.793, 18.376], [2.236, 5.835, 16.463], [9.586, 3.916, 19.58], [4.001, 2.177, 23.732], [1.753, 9.12, 18.192], [0.048, 0.423, 23.349], [4.054, 0.427, 21.768], [9.249, 2.176, 23.724], [2.638, 2.176, 22.253], [7.885, 5.674, 22.24], [9.248, 5.679, 23.72], [6.444, 9.17, 23.769], [2.912, 2.23, 20.178], [1.192, 2.175, 23.776], [5.3, 0.421, 23.353], [4.051, 3.924, 21.769], [2.75, 0.467, 18.319], [0.142, 2.088, 19.821], [6.77, 3.922, 21.961], [4.331, 7.445, 19.635], [5.298, 7.421, 23.347], [0.084, 5.748, 19.824], [5.299, 3.922, 23.354], [7.887, 2.173, 22.246], [8.546, 3.213, 17.936], [2.899, 5.648, 20.035], [1.521, 3.924, 21.963], [5.009, 4.778, 15.002], [8.123, 0.402, 17.94], [9.298, 7.423, 21.757], [6.771, 0.423, 21.959], [7.837, 5.539, 16.604], [8.129, 5.527, 19.952], [6.784, 2.149, 18.369], [0.046, 3.924, 23.352], [6.717, 9.126, 17.944], [2.635, 5.676, 22.246], [1.191, 5.677, 23.77], [9.303, 0.428, 21.762], [0.61, 3.995, 18.133], [4.049, 7.422, 21.762], [6.444, 2.171, 23.773], [4.238, 0.399, 19.665], [8.198, 9.263, 20.156], [8.034, 2.121, 20.113], [9.307, 0.445, 19.668], [5.39, 2.136, 19.866], [5.456, 9.18, 19.582], [2.996, 7.566, 18.178], [3.153, 3.764, 18.059], [0.046, 7.424, 23.344], [0.177, 9.462, 19.454], [1.518, 7.425, 21.952], [4.001, 9.172, 23.719], [7.885, 9.173, 22.238], [6.915, 5.788, 18.336], [0.448, 1.241, 17.253], [6.769, 7.424, 21.951], [1.193, 9.171, 23.769], [9.575, 7.565, 19.57], [9.25, 9.175, 23.714], [3.999, 5.677, 23.724], [0.473, 7.46, 18.039], [9.968, 6.455, 15.119], [4.15, 0.316, 13.444], [4.736, 2.324, 11.907], [3.129, 4.036, 15.72], [3.804, 8.76, 12.458], [1.528, 6.84, 14.682], [8.119, 7.645, 18.215], [5.628, 6.937, 14.927], [0.392, 3.256, 13.314], [1.622, 9.712, 16.181], [1.692, 4.614, 14.229], [5.466, 0.543, 17.872], [6.741, 3.714, 14.173], [1.512, 8.909, 13.107], [5.026, 0.523, 15.672], [5.425, 5.738, 19.898], [3.695, 7.62, 14.259], [6.132, 9.167, 15.986], [9.027, 2.002, 16.172], [2.762, 1.682, 15.867]]}, "structure_after_r2SCAN": {"cell_angstrom": [10.5, 10.5, 29.0], "elements": "O O Si O O O O Si Si O O Si O O O Si O O Si Si Si O O Si O O O Si O O Si Si O O O O O Si Si O O O Si Si O O Si O O Si O O O O O O O O O Si O Si Si O O O O Si Si O O Si Hf O O O Hf Hf O O O Hf O Hf O Hf Hf O O Hf Hf O O O O Hf O O O O Hf Hf O Hf Hf O O O O O O O O O Hf Hf Hf Hf O O O O O Hf O O Hf O O O O Hf O O O Hf Hf O O O Hf O O O O O O Y Y Y O Y Eu O O O Y O Y O O O Eu O", "tags": "10001011101011000110110111110011001110110101000100010101111001010000100011221212111121222222212221121212211211221112122212211111111212221122122111111111111111111111", "positions_angstrom": [[9.502, 1.927, 11.013], [0.514, 7.755, 8.022], [7.578, 5.099, 6.061], [5.448, 2.96, 7.415], [10.489, 9.959, 10.865], [6.96, 9.418, 5.843], [7.497, 6.158, 13.936], [8.641, 5.909, 15.093], [2.643, 0.544, 9.48], [1.35, 4.02, 5.476], [2.281, 2.411, 12.451], [0.034, 3.964, 6.461], [1.253, 1.38, 9.605], [8.953, 4.258, 14.901], [3.249, 5.728, 5.706], [6.077, 6.374, 8.314], [7.47, 6.648, 5.487], [9.937, 6.146, 9.802], [10.286, 0.86, 10.067], [3.808, 7.034, 6.471], [5.536, 3.482, 10.93], [5.559, 7.723, 17.729], [5.039, 7.69, 5.642], [1.378, 1.184, 15.722], [1.272, 5.69, 11.613], [7.354, 0.496, 10.772], [7.01, 3.005, 10.452], [5.472, 6.37, 11.394], [6.71, 7.757, 7.747], [0.316, 5.029, 7.652], [6.366, 10.356, 9.696], [3.505, 1.451, 12.244], [4.504, 6.445, 7.845], [2.979, 3.756, 7.548], [0.292, 1.702, 14.6], [3.131, 0.314, 11.029], [9.403, 4.828, 12.119], [4.164, 3.02, 8.372], [10.117, 6.032, 11.424], [9.998, 7.583, 11.937], [4.05, 3.232, 5.224], [2.085, 6.045, 9.187], [5.555, 2.891, 5.808], [0.632, 8.74, 11.742], [9.461, 0.794, 8.655], [3.743, 1.508, 8.78], [9.966, 0.881, 7.125], [5.248, 9.412, 10.158], [0.534, 10.145, 6.812], [2.902, 4.169, 5.956], [2.411, 9.718, 8.552], [6.178, 6.351, 9.923], [6.595, 4.036, 5.296], [5.706, 4.795, 11.908], [0.008, 2.388, 6.848], [7.658, 2.277, 12.915], [5.724, 7.527, 12.445], [3.84, 6.48, 11.174], [1.891, 8.094, 10.818], [0.559, 6.25, 8.663], [9.084, 4.483, 5.895], [7.892, 1.963, 11.383], [1.488, 8.949, 7.466], [4.584, 3.869, 9.681], [8.576, 0.774, 6.315], [6.12, 1.372, 5.633], [6.996, 5.216, 7.596], [7.029, 0.372, 6.569], [2.328, 6.515, 10.7], [2.605, 8.134, 6.58], [6.599, 0.377, 8.194], [6.583, 7.89, 6.123], [1.631, 2.724, 18.425], [2.82, 9.622, 19.959], [6.335, 6.118, 23.587], [1.416, 0.87, 21.781], [4.315, 4.386, 19.513], [2.527, 9.617, 22.063], [5.822, 4.408, 18.003], [9.193, 4.369, 21.583], [6.58, 2.431, 15.782], [1.538, 6.249, 18.266], [2.251, 6.162, 16.423], [9.485, 4.348, 19.421], [3.893, 2.62, 23.552], [1.686, 9.567, 18.086], [-0.06, 0.867, 23.168], [3.946, 0.871, 21.587], [9.141, 2.62, 23.543], [2.53, 2.62, 22.072], [7.777, 6.118, 22.06], [9.14, 6.123, 23.539], [6.336, 9.613, 23.588], [2.828, 2.656, 20.032], [1.084, 2.618, 23.595], [5.191, 0.865, 23.172], [3.943, 4.367, 21.588], [2.696, 0.911, 18.161], [0.031, 2.506, 19.651], [6.662, 4.366, 21.78], [4.243, 7.877, 19.479], [5.19, 7.865, 23.166], [-0.045, 6.211, 19.663], [5.191, 4.366, 23.173], [7.779, 2.617, 22.065], [8.458, 3.686, 17.767], [2.804, 6.075, 19.869], [1.413, 4.368, 21.782], [5.046, 5.122, 14.859], [8.076, 0.854, 17.785], [9.19, 7.867, 21.576], [6.663, 0.867, 21.778], [7.595, 6.058, 16.361], [8.011, 5.919, 19.8], [6.698, 2.602, 18.189], [-0.062, 4.368, 23.171], [6.671, 9.548, 17.887], [2.527, 6.12, 22.066], [1.082, 6.121, 23.589], [9.194, 0.872, 21.581], [0.557, 4.434, 18.054], [3.941, 7.866, 21.582], [6.336, 2.614, 23.592], [4.169, 0.841, 19.513], [8.07, 9.711, 19.952], [7.936, 2.565, 19.934], [9.21, 0.897, 19.526], [5.306, 2.577, 19.689], [5.352, 9.607, 19.472], [2.912, 8.015, 18.028], [3.113, 4.082, 17.914], [-0.062, 7.868, 23.163], [0.067, 9.916, 19.286], [1.41, 7.868, 21.771], [3.893, 9.616, 23.538], [7.777, 9.617, 22.058], [6.818, 6.214, 18.21], [0.471, 1.697, 17.056], [6.661, 7.867, 21.77], [1.085, 9.615, 23.588], [9.5, 8.027, 19.411], [9.142, 9.619, 23.533], [3.891, 6.121, 23.543], [0.41, 7.916, 17.895], [9.933, 6.812, 15.067], [4.098, 0.452, 13.394], [4.846, 2.293, 11.763], [3.192, 4.397, 15.643], [3.796, 8.885, 12.433], [1.519, 7.193, 14.71], [8.053, 8.031, 18.074], [5.717, 7.245, 14.905], [0.494, 3.547, 13.179], [1.608, 10.099, 16.063], [1.717, 4.963, 14.186], [5.426, 0.937, 17.764], [6.765, 4.058, 14.056], [1.448, 9.002, 13.082], [4.99, 0.859, 15.569], [5.326, 6.168, 19.731], [3.717, 7.877, 14.269], [6.151, 9.565, 15.915], [8.973, 2.306, 16.002], [2.793, 2.04, 15.635]]}, "run_times": ["melt and quench of 2 cells with the learned potential PET-MAD, 64 runs (164 atoms): 2,312 to 5,777 s each on 4 vCPUs (AMD EPYC, Intel Xeon).", "r²SCAN relaxation in VASP, 128 runs (164 atoms): 1,114 to 4,416 s each on 16 vCPUs (AMD EPYC, Intel Xeon).", "HSE06 single point in VASP, 4 runs (164 atoms): 1,417 to 2,151 s each on 16 vCPUs (AMD EPYC)."]}